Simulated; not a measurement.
{"film": "amorphous In–Ga–Zn oxide (In:Ga:Zn = 1:3:6)", "defect": "one H in an oxygen vacancy", "series": "Single H atoms in oxygen vacancies in amorphous In–Ga–Zn oxide (In:Ga:Zn = 1:3:6), from site to site", "method": "Plane-wave PAW DFT in our DFT code, at the one k-point (¼, ¼, ¼) and at the film's own fixed lattice. r²SCAN found the structures, with the middle of a smooth cutoff at 330 eV in the searches and then at 540 eV. HSE06, DD-PBE0 and HISS are single points at those structures, at 510 eV. DD-PBE0 has 1/ε∞ = 0.288 of exact exchange, by the film's calculated ε∞, and HISS is a double range-separated hybrid. An even number of electrons was relaxed without spin, and then tested for a lower magnetic state in r²SCAN, but in the hybrids only at saddles with a narrow gap. \"HSE06, relaxed\" is no single point, but has each structure converged again in HSE06. At each charge DFT relaxed starting structures about the site, and for a full shell that stayed there a learned potential proposed more. The lowest form at the site was taken, which needn't be the lowest in the cell. Where hops were searched, it then settled, step by step, into any lower minimum that it reaches with its electrons kept, either over less than 0.2 eV or, if that minimum is no hop away, by a way no higher than its lowest hop. Values are for the settled form unless they say otherwise. Only forms with the H on metal were searched, and a hydroxyl beside trapped electrons may lie lower. Further electrons count as the defect's if a metal within 4.2 Å of the H has a good share of them, so their trap may be a new bond beside it. Some starts at −1 moved metals or an O by 1 to 3 Å to make room for one, and how fast such a form arises is unknown. The learned potential followed up only the first round of those starts, and only where that gave a new or lower form. A formation energy has the Fermi level at the conduction edge, counts O from ½O₂ and H from ½H₂ at rest, and has Kumagai and Oba's correction for a charge's images. A level (q/q′) is the Fermi level at which those charges tie. Levels are counted from the same method's conduction edge in the perfect cell, with its atoms at rest, so a negative one is in the gap and a positive one in the band. That edge is at Γ, from a 2×2×2 mesh. Electrons that spread over more than a quarter of the atoms are the band's, and give no value. Atoms' shares and charges, lengths and harmonic wavenumbers are r²SCAN's. A free energy adds the ideal gas and three modes for each atom that comes or goes, and no other change in the film's vibrations or edges. To see whether the glass itself had relaxed, each full shell's form was undone, with any missing O put back in the best of up to 25 holes. A form one hop away wasn't, and may include such a gain. It's the end of one of the lowest few hops, and others may end lower. In, Ga and Zn count as bonded to O within 2.65, 2.35 and 2.5 Å, and to H within 2.45, 2.2 and 2.25. A bond to O is broken or made if it passes that by 0.15 Å on both sides. Coordinates are in Å from the O, the vacant site, the H or the middle of two H.", "film's_making": "The film is modelled by 8 cubic, periodic and stoichiometric cells of 154 atoms, with no surface and no hydrogen of their own. A learned potential cooled each from a melt, at 10 K/ps from 1,900 to 700 K, at no pressure. r²SCAN relaxed the cells to zero pressure, though a cube keeps a shear stress of about 1 GPa, and aged them: it put a vacancy (neutral, and +2) or a proton at each O, or a hydride beside each metal atom, relaxed, undid that and relaxed again, and kept any form that was over 0.04 eV lower with no O–O or metal–metal bond. A wider search can still find lower ones. A sputtered or ALD film isn't made so, and its structure may differ.", "known_errors": "At 34 sites r²SCAN's search was repeated with twice the effort and another seed. Of their 60 forms, 49 kept their energy within 0.05 eV. Seven came out lower, by up to 0.4 eV (about 30% of r²SCAN's gap), and four higher, by up to 0.75. Forms in five compositions were relaxed again in cells eight times as large, in r²SCAN at the lower cutoff and with no new search. Some bare vacancies then gave their electrons to the band, and fell by 0.4 to 1.5 eV (30% of r²SCAN's gap or more), so the small cell can hold forms that a film wouldn't. They were all three neutral ones whose filled level lay within 0.3 eV of the conduction edge, three of 13 from there to 0.7, and seven of nine at +1 within 0.6, but none of 13 deeper forms. With electrons kept at the defect, 39 levels moved by 0.05 eV (root mean square; 4% of that gap), and 81 formation energies by 0.06, but 20 others, in which more than five atoms move over 0.5 Å, by 0.18 (15%). At the same structures, 16 r²SCAN levels differed in VASP by 0.04 eV, and 40 formation energies by 0.07 (root mean squares; 3 and 5% of the gap). From each method's conduction edge, 29 levels lay on average 0.57 eV higher in r²SCAN than in the RPA with G₀W₀'s edge, and 0.40 higher in HSE06 (19 and 14% of G₀W₀'s gap). DD-PBE0's and HISS's differed from the RPA's by 2 and 5% of it (root mean squares), though their gaps are 17% wider. Those tests were made before starts that rearrange the film were added at −1. With about twice the starts, that form's energy then stayed within 0.05 eV at 11 of 16 sites, fell at two, by up to 0.7 eV (about half of r²SCAN's gap), and rose at three, by up to 0.5. In cells eight times as large, 20 forms with two electrons trapped beside one H were relaxed again too. Five of the nine whose filled level lay over r²SCAN's conduction edge or within 0.3 eV of it gave them to the band, but none of 11 deeper ones. With their electrons kept, their levels moved by 0.05 eV (root mean square; 3% of r²SCAN's gap). ", "lab_check": "We found no measured thermodynamic level or formation energy of this defect in an amorphous film, so those and their trends with composition are unchecked. In crystalline ZnO, r²SCAN makes H on an O site a shallow donor, as is observed. Five of hydrogen's harmonic wavenumbers in crystalline ZnO and In₂O₃ were 5.3% from measured ones in r²SCAN (root mean square, with the stretches' anharmonicity taken out), which just misses our bar of 5%. This defect's two were 8% low and 5% high. HSE06's gap of amorphous InGaZnO₄ is 21% under measured ones, and DD-PBE0's and HISS's are 8 to 9% over.", "cell": {"atoms": "In7 Ga21 Zn42 O84", "side_Å": 12.38, "film's_density_g/cm³": 5.44}, "site": "cell 2, site 80 (InGaZn2), an O that was chosen at random, apart from its cell's others", "that_O_in_the_perfect_film": {"its_metals_(and_how_many_O_each_has)": "Ga at 1.85 Å (4 O), Zn at 1.96 Å (4 O), Zn at 2.05 Å (4 O), In at 2.63 Å (5 O)", "Bader_charge_e": -1.31, "electron's_potential_energy_over_the_mean_at_O_eV": 0.03, "atoms_within_3.5_Å_xyz": "O 0.00 0.00 0.00; Ga 1.60 -0.07 0.92; Zn -0.06 -1.75 -0.88; Zn 0.07 1.47 -1.43; In -2.58 0.17 -0.50; O 1.13 -1.36 2.19; O -1.97 -1.73 -1.14; O -1.66 1.06 -2.15; O 2.97 -0.44 -0.31; O 0.36 3.03 -0.25; O 2.27 1.39 1.79; O 1.68 1.28 -2.52; O 1.12 -1.97 -2.39; O -2.79 1.72 0.91"}, "cell's_gap_eV": {"r²SCAN": 1.45, "HSE06": 2.64, "DD-PBE0": 3.71, "HISS": 3.54, "HSE06, relaxed": 2.67}, "calculated_static_permittivity_in_the_correction": 11.7, "charges": [{"charge": "+1", "starting_structures": "28", "hydrogen_is": "H on metal", "hydrogen": [{"nearest_O_Å": 2.63, "its_metals": "Ga at 1.70 Å (3 O), Zn at 1.78 Å (3 O)", "Bader_charge_e": -0.47}], "from_the_chosen_site_Å": 0.38, "film's_change": {"furthest_move": "Zn by 0.33 Å"}, "atoms_within_3.5_Å_xyz": "H 0.00 0.00 0.00; Ga 1.40 0.03 0.96; Zn -0.36 -1.55 -0.79; Zn -0.27 1.93 -1.54; O 0.77 -1.15 2.24; O 2.74 -0.24 -0.29; O -2.26 -1.44 -0.96; O 0.81 -1.75 -2.29; O -1.89 1.17 -2.03; O 1.95 1.54 1.81; In -3.08 0.43 -0.50; O 1.36 1.49 -2.45; O 0.03 3.22 -0.16; O -0.87 -3.36 0.06", "H's_wavenumbers_cm⁻¹": [1457, 932, 699], "formation_energy_eV": {"r²SCAN": 3.54, "HSE06": 3.62, "DD-PBE0": 4.1, "HISS": 4.21, "HSE06, relaxed": 3.65}, "of_which_the_images'_correction_in_r²SCAN_eV": 0.14, "a_lower_form_one_hop_away": {"hop": "from H on metal to a hydroxyl", "barrier_in_r²SCAN_eV": 1.72, "formation_energy_eV": {"r²SCAN": 3.31, "HSE06": 3.34, "DD-PBE0": 3.86, "HISS": 4.12, "HSE06, relaxed": 3.35}}, "to_add_for_a_free_energy_eV": {"for its O, against 0.2 bar of O₂": {"100 °C": -0.39}, "for its H, against 0.05 bar of H₂": {"100 °C": 0.31, "250 °C": 0.43}, "note": "Those two gases can't be in equilibrium together. In H₂, water sets a far lower potential for O, which wasn't calculated."}}, {"charge": "0", "starting_structures": "10, of which 5 gave electrons to the conduction band and 1 trapped their charge elsewhere in the film", "hydrogen_is": "H on metal", "hydrogen": [{"nearest_O_Å": 2.623, "its_metals": "Ga at 1.69 Å (3 O), Zn at 1.76 Å (3 O)", "Bader_charge_e": -0.48}], "trapped_electrons": {"of_the_highest_filled_level": "In with 4 O has 31% (and gains 0.46 e), Zn with 4 O has 4% (and gains 0.04 e)", "closest_of_those_metals": "In–Zn at 3.31 Å, against 3.45 in the perfect film"}, "from_the_chosen_site_Å": 0.45, "film's_change": {"furthest_move": "O by 1.09 Å", "move_over_0.5_Å": "2 O and 3 Zn", "bonds_broken": "3 Zn–O", "bonds_made": "2 Zn–O"}, "trapped_electrons'_Kohn–Sham_level_eV": {"r²SCAN": -0.24, "HSE06": -0.8, "DD-PBE0": -1.73, "HISS": -1.27, "HSE06, relaxed": -0.92}, "formation_energy_eV": {"r²SCAN": 4.75, "HSE06": 4.65, "DD-PBE0": 4.7, "HISS": 4.92, "HSE06, relaxed": 4.65}}, {"charge": "−1", "starting_structures": "51, of which 32 gave electrons to the conduction band, 2 trapped their charge elsewhere in the film and 1 went to another place or bonding", "hydrogen_is": "H on metal", "hydrogen": [{"nearest_O_Å": 2.465, "its_metals": "In at 1.78 Å (4 O)", "Bader_charge_e": -0.42}], "trapped_electrons": {"of_the_highest_filled_level": "Ga with 3 O has 18% (and gains 0.67 e), Zn with 3 O has 14% (and gains 0.40 e), Zn with 3 O has 7% (and gains 0.17 e)", "closest_of_those_metals": "Ga–Zn at 2.51 Å, against 2.97 in the perfect film"}, "from_the_chosen_site_Å": 1.86, "film's_change": {"furthest_move": "Zn by 0.68 Å", "move_over_0.5_Å": "1 Zn", "bonds_broken": "1 Zn–O"}, "atoms_within_3.5_Å_xyz": "H 0.00 0.00 0.00; In -1.12 0.28 -1.35; Zn -0.78 1.49 1.63; O -0.59 -0.25 2.38; O -1.42 2.14 -0.10; Ga 1.05 -0.98 2.14; O -0.26 -1.62 -2.22; Zn 1.49 -0.84 -2.17; O 2.57 -1.04 1.01; Ga 3.02 0.13 -0.44; O -2.17 -2.15 -0.31; O 0.07 0.98 -3.07; Zn 1.72 1.71 -2.42; Zn 0.28 3.44 -0.11", "H's_wavenumbers_cm⁻¹": [1554, 738, 526], "trapped_electrons'_Kohn–Sham_level_eV": {"r²SCAN": -0.66, "HSE06": -1.4, "DD-PBE0": -2.37, "HISS": -2.01, "HSE06, relaxed": -1.37}, "formation_energy_eV": {"r²SCAN": 4.79, "HSE06": 4.42, "DD-PBE0": 4.04, "HISS": 4.46, "HSE06, relaxed": 4.39}, "of_which_the_images'_correction_in_r²SCAN_eV": 0.12, "to_add_for_a_free_energy_eV": {"for its O, against 0.2 bar of O₂": {"100 °C": -0.39}, "for its H, against 0.05 bar of H₂": {"100 °C": 0.29}, "note": "Those two gases can't be in equilibrium together. In H₂, water sets a far lower potential for O, which wasn't calculated."}}], "level_(+1/−1)_from_the_conduction_edge_eV": {"r²SCAN": 0.62, "HSE06": 0.4, "DD-PBE0": -0.03, "HISS": 0.12, "HSE06, relaxed": 0.37}, "that_level_with_the_lower_forms_one_hop_away_eV": {"r²SCAN": 0.74, "HSE06": 0.54, "DD-PBE0": 0.09, "HISS": 0.17, "HSE06, relaxed": 0.52}, "stable_charge_at_the_conduction_edge,_before_any_hop": {"r²SCAN": "+1", "HSE06": "+1", "DD-PBE0": "−1", "HISS": "+1", "HSE06, relaxed": "+1"}, "those_methods_agree_on_it": false, "formation_energy_of_this_site's_vacancy_with_no_H,_before_any_settling_elsewhere,_by_charge_eV": {"+2": {"r²SCAN": 3.45, "HSE06": 3.67, "DD-PBE0": 4.61, "HISS": 4.63, "HSE06, relaxed": 3.71}, "0": {"r²SCAN": 3.87, "HSE06": 3.68, "DD-PBE0": 3.76, "HISS": 4.11, "HSE06, relaxed": 3.68}}, "energy_of_filling_it_from_H₂,_for_each_H,_with_electrons_at_the_conduction_edge_eV": {"from charge 0 to +1": {"r²SCAN": -0.33, "HSE06": -0.06, "DD-PBE0": 0.34, "HISS": 0.1, "HSE06, relaxed": -0.03}, "from charge +2 to +1": {"r²SCAN": 0.09, "HSE06": -0.04, "DD-PBE0": -0.51, "HISS": -0.41, "HSE06, relaxed": -0.06}}, "notes": ["At charge 0, in r²SCAN, the highest filled level lies over the conduction edge or within 0.6 eV of it, so in a larger cell the band may take its electrons.", "In DD-PBE0, the other charge is the stable one after that hop."], "note_on_the_runs": "A run of rough relaxations has up to four, with the time of all and the steps of the longest.", "run_times": ["rough r²SCAN relaxations of a search, in our DFT code, 15 runs (154 atoms): 39 to 364 s each on 8 vCPUs (AMD EPYC).", "relaxations with a learned potential, and not DFT (154 atoms): 5 s on one shared H100.", "rough r²SCAN relaxations of a search, in our DFT code, 20 runs (154 atoms): 77 to 775 s each on 4 vCPUs (AMD EPYC, Intel Xeon).", "r²SCAN relaxation and single point, in our DFT code, 3 runs (154 atoms): 140 to 527 s each on 8 vCPUs (AMD EPYC).", "single points in HSE06, DD-PBE0, HISS, with the search for lower states, in our DFT code, 2 runs (154 atoms): 33 to 36 s each on one H200.", "HSE06 relaxation and single point, in our DFT code, 2 runs (154 atoms): 18 to 37 s each on one H200.", "r²SCAN force constants by finite differences, in our DFT code, 3 runs (154 atoms): 121 to 467 s each on 8 vCPUs (AMD EPYC, Intel Xeon).", "single points in HSE06, DD-PBE0, HISS, with the search for lower states, in our DFT code, 2 runs (154 atoms): 36 to 130 s each on one H100.", "HSE06 relaxation and single point, in our DFT code, 2 runs (154 atoms): 27 to 70 s each on one H100.", "the molecule O₂ in each method, in our DFT code (2 atoms): 270 s on 8 vCPUs (AMD EPYC).", "the molecule H₂ in each method, in our DFT code (2 atoms): 46 s on one H200.", "r²SCAN relaxation and single point, in our DFT code (154 atoms): 11 s on one H200.", "single points in r²SCAN, HSE06, DD-PBE0, HISS, with the search for lower states, in our DFT code (154 atoms): 103 s on one H200.", "single points in HSE06, with the search for lower states, in our DFT code (154 atoms): 30 s on one H200."]}